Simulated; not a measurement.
{"formula": "CsKCaH4", "space_group": "I4mm", "property": "effective masses", "method": {"name": "r²SCAN without spin–orbit coupling or phonons, as the bare bands' conductivity masses, averaged over each edge's carriers at 300 K", "program": "The DFT code and BoltzTraP2 26.3.1", "known_error": "In our tests against HSE06 with spin–orbit coupling, r²SCAN's mean masses were 8% off for the electrons of 12 semiconductors and 13% off for the holes of nine, which were mostly too light."}, "notes": ["A carrier's mass is the harmonic mean over directions.", "The distance to the next band is the least at one k-point, among the states within 0.1 eV of the edge.", "Coordinates of k are in the reciprocal axes of the conventional cell.", "The remaining notes are on the crystal's structure and ground state.", "The gap in r²SCAN is typically 20 to 30% too narrow, by our tests."], "values": {"electron_mass_mₑ": 0.85, "electron_masses_by_direction_mₑ": {"in the ab plane": 0.57, "along c": 19}, "electron_density_of_states_mass_mₑ": 3.1, "effective_density_of_conduction_states_at_300_K_per_cm3": 1.4e+20, "conduction_bottom_at": "zone-boundary point k = (0.5, 0, 0.5)", "distance_to_the_next_conduction_band_eV": 0.9, "hole_mass_mₑ": 1.7, "hole_masses_by_direction_mₑ": {"in the ab plane": 1.3, "along c": 6.6}, "hole_density_of_states_mass_mₑ": 5.3, "effective_density_of_valence_states_at_300_K_per_cm3": 3.1e+20, "valence_top_at": "zone-boundary point k = (0.5, 0, 0.5)", "distance_to_the_next_valence_band_eV": 0.22}, "structure": {"cell": {"a": 4.5, "c": 14.961}, "sites": [["Cs", "2a", 0, 0, 0], ["K", "2a", 0, 0, 0.2923], ["Ca", "2a", 0, 0, 0.6519], ["H", "2a", 0, 0, 0.4953], ["H", "2a", 0, 0, 0.803], ["H", "4b", 0, 0.5, 0.1575]], "relaxed_in": "r²SCAN", "starting_structure": "a calculated one from the Alexandria database"}, "ground_state": {"method": "r²SCAN", "program": "dft", "energy_above_hull_meV_per_atom": 26, "magnetic_order": "none"}, "run_times": {"this_property": ["r²SCAN single point with band energies, 2 runs (7 atoms, 75 k-points): 13 s (bands at 48 k-points) and 16 s (bands at 203 k-points) on 4 vCPUs.", "r²SCAN single point with band energies, 3 runs (7 atoms, 75 k-points): from 5 s to 9 s (both of those: bands at 320 k-points) on 16 vCPUs (Intel Xeon), summing to 20 s.", "BoltzTraP2, band interpolation and Boltzmann transport (7 atoms, 3 bands, 466 irreducible k-points): 4 s on 4 vCPUs (AMD EPYC).", "Together these used 7.5 vCPU-minutes."]}}